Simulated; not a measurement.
{"formula": "Cu2BeSnTe4", "space_group": "I-4", "property": "relaxed structure and formation energy", "method": {"name": "r²SCAN+rVV10", "program": "dft", "known_error": "On compounds with a large volume per atom in our tests, it missed measured formation enthalpies by 0.06 eV per atom and volumes by 1.7% on average. Its competing phases and elements may have used any of our builds. Put on one zero, their energies agreed within 0.13 meV per atom in nine of ten, but about one magnetic run in fifty ended in another state."}, "notes": ["A learned potential took the relaxation's first steps, and DFT finished it. No distortion of lower symmetry was looked for, except any that an order of spins or orbitals brings, so the crystal may be unstable against one.", "The values with spin–orbit coupling rest on a further run, with no atom moved. All the others leave it out.", "The hull is built from a list of measured and predicted phases of these elements, in the same method. Most of those were relaxed by a learned potential and then loosely by DFT, which in a few left the potential's cell as it was.", "In our tests the cohesive energies of 22 transition metals missed by 0.4 eV per atom on average, and a compound carries its elements' errors in proportion.", "A label such as Cu1 counts that element's sites, in the structure's order.", "The formation energy is relative to fcc Cu, hcp Be, grey Sn and trigonal Te.", "Our list of phases has no other structure of this formula, so none was compared.", "Its two gaps alone don't show whether spin–orbit coupling has inverted the bands.", "r²SCAN+rVV10 puts Cu's and Ag's filled d levels too high, so such a compound's gap is typically 0.6 to 1.1 eV too narrow, and can close.", "With spin–orbit coupling a gap in r²SCAN+rVV10 is usually too narrow, unless the bands are inverted, so it needn't be nearer the real one than the gap without."], "caution": "Some of these results are doubtful; see the notes after them.", "structure": {"cell": {"a": 5.992, "c": 11.874}, "sites": [["Cu", "2a", 0, 0, 0], ["Cu", "2c", 0, 0.5, 0.25], ["Be", "2b", 0, 0, 0.5], ["Sn", "2d", 0, 0.5, 0.75], ["Te", "8g", 0.2251, 0.259, 0.3866]], "relaxed_in": "r²SCAN+rVV10", "before_relaxation": {"source": "a calculated one, made by putting other elements into a structure from the Materials Project or the Crystallography Open Database and relaxing it with the learned potential PET-OMat", "space_group": "I-4", "cell": {"a": 6.054, "c": 12.037}, "sites": [["Cu", "2a", 0, 0, 0], ["Cu", "2c", 0, 0.5, 0.25], ["Be", "2b", 0, 0, 0.5], ["Sn", "2d", 0, 0.5, 0.75], ["Te", "8g", 0.223, 0.2585, 0.3877]]}}, "values": {"formation_energy_eV_per_atom": -0.226, "energy_above_hull_meV_per_atom": 15, "cohesive_energy_eV_per_atom": 3.43, "band_gap_eV": 0.26, "gap_is_direct": false, "least_direct_gap_eV": 0.48, "density_g_per_cm3": 5.96, "volume_Å3_per_atom": 26.65, "magnetic_order": "none", "formation_energy_with_spin_orbit_eV_per_atom": -0.218, "band_gap_with_spin_orbit_eV": 0.09, "least_direct_gap_with_spin_orbit_eV": 0.29, "dimensions_of_bonding": 3, "is_polar": false, "nearest_neighbours_Å": {"Be–Te": 2.46, "Cu–Te": 2.56, "Sn–Te": 2.78}, "neighbours": {"Cu1": "4 Te at 2.57 Å [CuTe₄ tetrahedron, angles 106 to 117°]", "Cu2": "4 Te at 2.56 Å [CuTe₄ tetrahedron, angles 101 to 114°]", "Be": "4 Te at 2.46 Å [BeTe₄ tetrahedron, angles 107 to 114°]", "Sn": "4 Te at 2.78 Å [SnTe₄ tetrahedron]", "Te": "1 Be at 2.46 Å, 2 Cu at 2.56 and 2.57 Å and 1 Sn at 2.78 Å"}, "lowest_mixture_of_other_formulas": [{"formula": "Cu5Sn2Te7", "space_group": "C2", "share_of_atoms": 0.7, "formation_energy_eV_per_atom": -0.16, "structure_is_from": "the Materials Project"}, {"formula": "BeTe", "space_group": "F-43m", "share_of_atoms": 0.25, "formation_energy_eV_per_atom": -0.461, "structure_is_from": "the Materials Project"}, {"formula": "SnTe", "space_group": "Fm-3m", "share_of_atoms": 0.05, "formation_energy_eV_per_atom": -0.283, "structure_is_from": "the Materials Project"}], "energy_above_that_mixture_meV_per_atom": 15}, "notes_on_the_results": {"notes": ["With a gap as narrow as this crystal's, r²SCAN+rVV10 can put the wrong valley lowest, as it does in Ge.", "Through its 4 Te, each Cu shares corners with 4 Cu (Cu–Te–Cu 111°), 4 Be and 4 Sn. Through its 4 Te, Be shares corners with 8 Cu and 4 Sn. Through its 4 Te, Sn shares corners with 8 Cu and 4 Be.", "No moments survive from a start with parallel spins.", "The band gap is indirect, from Γ to the zone-boundary point k = (0.5, 0.5, 0). The least direct gap lies at Γ. Here k is in the reciprocal axes of the conventional cell."]}, "run_times": {"relaxation_and_ground_state": ["The learned potential PET-MAD, first guess at the structure, which DFT may not use (8 atoms): 9 s on 4 vCPUs (Intel Xeon).", "r²SCAN+rVV10 single point, 4 runs (8 atoms): from 6 s (75 k-points) to 30 s (256 k-points) on 4 vCPUs, summing to 73 s.", "r²SCAN+rVV10 relaxation (8 atoms, 5×5×5 k-mesh, 5 steps): 18 s on 4 vCPUs (Intel Xeon 6975P-C).", "r²SCAN+rVV10 single point with band energies, 2 runs (8 atoms, 128 k-points): 8 s (bands at 8 k-points) and 31 s (bands at 97 k-points) on 4 vCPUs.", "r²SCAN+rVV10+SOC single point with band energies (8 atoms, 75 k-points, bands at 8 k-points): 29 s on 4 vCPUs (Intel Xeon 6975P-C).", "r²SCAN+rVV10+SOC single point with band energies (8 atoms, 75 k-points, with a search for the band edges over many further k-points): 4 s on one H100 GPU.", "Together these used 11 vCPU-minutes and 4 s of an H100."]}}